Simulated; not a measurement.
{"formula": "Ca2LaPt2", "space_group": "P2_1/m", "property": "optical response and colour of a metal", "method": {"name": "r²SCAN", "program": "dft", "known_error": "In our tests on 21 metals, its reflectance near 633 nm missed the measured one by 4 percentage points in the median, but by 19 to 28 in copper, TiN and AuAl₂, and in an earlier test by 38 in VN."}, "notes": ["The spectrum is that of independent particles, without local fields or spin–orbit coupling. The free electrons' damping isn't calculated, but taken as 0.1 eV. The transitions between bands are smeared by 0.1 eV, and their lifetimes, which would smooth peaks and dips, are left out.", "A reflectance is a flat surface's at normal incidence, and the colour is that of its mirror reflection in daylight. They and ε are means over polarisations. The film is free-standing and has that mean ε, and the sunlight is AM1.5G. The sphere is far smaller than the wavelength, and a value for a range is a mean over photon energy. The dip is the lowest clear local minimum from 390 to 750 nm, and its place is only rough.", "r²SCAN misplaces the f levels of La, so the transitions from or to them are unreliable.", "The lowest plasmon is taken as the first energy at which ε₁ rises through zero with an ε₂ under 2, or under 5 if that zero is sharp. The strongest peak of energy loss can lie far higher. Over 8 eV ε₁ often grazes zero, so the plasmon can be many eV wide, and another zero could have counted. Its energy hasn't been tested against measurement."], "caution": "The crystal's structure or ground state is in some doubt; see the notes after the results.", "values": {"unscreened_plasma_energy_of_free_electrons_eV": 2.48, "least_unscreened_plasma_energy_over_polarisations_eV": 2.16, "polarisation_of_plasmon_and_onset": "in the direction in which the crystal conducts best", "lowest_plasmon_eV": 10.16, "interband_onset_eV": null, "reflectance_percent": {"450 nm": 36, "550 nm": 43, "633 nm": 52, "650 nm": 53}, "permittivity_at_633_nm": {"ε1": -3.4, "ε2": 12}, "dip_in_reflectance": {"wavelength_nm": 420, "reflectance_percent": 35}, "interband_ε2": {"0.5 eV": 51, "0.75 eV": 44, "1 eV": 28, "1.25 eV": 20, "1.5 eV": 17, "2 eV": 11, "3 eV": 8.6, "5 eV": 5.9}, "plasmonic_quality_−ε1/ε2_at_633_nm": 0.28, "colour_CIELAB": {"L*": 72, "a*": 4, "b*": 9, "C*": 10}, "sunlight_absorbed_by_an_opaque_piece_percent": 48, "daylight_through_a_10_nm_film_percent": 42, "width_of_hyperbolic_range_eV": 0.0, "absorption_of_a_small_sphere_in_water_um2_per_um3": {"400 to 700 nm": 24, "700 to 1350 nm": 7.6}, "mean_interband_ε2_from_800_to_2500_nm": 31}, "structure": {"cell": {"a": 5.687, "b": 4.506, "c": 10.904, "beta": 96.16}, "sites": [["Ca", "2e", 0.1117, 0.25, 0.3814], ["Ca", "2e", 0.2451, 0.25, 0.0339], ["La", "2e", 0.3912, 0.25, 0.7098], ["Pt", "2e", 0.6451, 0.25, 0.4748], ["Pt", "2e", 0.762, 0.25, 0.1433]], "relaxed_in": "r²SCAN", "starting_structure": "a calculated one from the Alexandria database"}, "ground_state": {"method": "r²SCAN", "program": "dft", "energy_above_hull_meV_per_atom": 72, "magnetic_order": "none"}, "notes_on_the_results": {"notes": ["The free electrons' plasma energy is 2.48 eV (2.7 at 16° from a, 2.5 along b and 2.2 at 23° from c). The plasmon is given for light polarised in the direction in which the crystal conducts best. That polarisation's ε₁ first rises through zero at 2.26 eV, but with an ε₂ of 8.0 that is too damped to count as a plasmon. The lowest zero that is sharp, or has little loss, is the plasmon at 10.16 eV.", "For light polarised in the direction in which the crystal conducts best, the ε₂ of the transitions between bands is already over 1 at 0.3 eV, the lowest energy that is looked at, so no onset is given. A clear window, in which it stays under 1 just above the plasmon, is looked for only where the plasmon lies under 5 eV.", "At 633 nm, depending on the polarisation, the reflectance runs from 48 to 55%, a contrast of 7 points.", "The absorption of a small sphere of it in water has no strong, clear peak between 0.5 and 5 eV, but rises to 76 μm² per μm³ by 5 eV. The sphere's plasmon needs ε₁ near −3.5 and a small ε₂.", "From 3.37 eV to 4.51 eV, ε₁ is negative for one polarisation and positive for another, and that is the widest of several such stretches. But to count as hyperbolic it has to be larger in size than ε₂ in both, and no such range is 0.05 eV wide. Within that stretch it comes nearest at 4.12 eV, where ε is −1.3 + 8.7i perpendicular to the ab plane and 0.68 + 6.5i along a.", "The remaining notes are on the crystal's structure and ground state.", "Another structure of this formula, one from Alexandria in space group P2_1/m too but with its atoms arranged differently, lies 44 meV per atom below the crystal."]}, "run_times": {"this_property": ["r²SCAN single point with independent-particle optics (10 atoms, 216 k-points, 208 bands, k·p interpolation between the k-points): 84 s on 16 vCPUs (AMD EPYC)."]}}